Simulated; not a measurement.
{"formula": "NdFe4Al8", "space_group": "I4/mmm", "property": "magnetic ground state among collinear orders", "method": {"name": "r²SCAN", "program": "our DFT code", "known_error": "On metals of V to Ni other than oxides and halides in our tests, it told rightly whether a magnet has a net moment or is an antiferromagnet in 82 of 96, made strong magnets' net moments 14% too large on average, and gave moments to 13 of 22 that have no magnetic order. Its competing phases and elements may have used one too. Put on one zero, their energies agreed within 0.13 meV per atom in nine of ten, but about one magnetic run in fifty ended in another state."}, "notes": ["The moments are spins alone, and a site's is that within a sphere whose radius is about 0.4 of its atom's shortest bond.", "A label such as Al1 counts that element's sites, in the structure's order.", "Moments that are too large can reverse the polarisation's sign, as they do in iron.", "Nd is calculated as trivalent, with its 4f electrons held in the core, so their moment and levels are left out. Its PAW file is pslibrary's, regenerated with an added f projector that was set by agreement with VASP.", "In our tests r²SCAN made most magnetic metals' net moments too large, a few by over half. A weak moment can be several times too large, and even a large one may not be real."], "caution": "Some of these results are doubtful; see the notes after them.", "structure": {"cell": {"a": 8.807, "c": 5.01}, "sites": [["Nd", "2a", 0, 0, 0], ["Fe", "8f", 0.25, 0.25, 0.25], ["Al", "8i", 0.3437, 0, 0], ["Al", "8j", 0.2745, 0.5, 0]], "relaxed_in": "r²SCAN", "starting_structure": "a calculated one from the Materials Project"}, "values": {"magnetic_order_without_4f_moments": "ferromagnetic", "kind_of_order_is_decided_in_this_method": false, "net_moment_without_4f_moments_μB_per_formula_unit": 7.38, "magnetisation_without_4f_moments_T": 0.44, "site_moments_without_4f_moments_μB": {"Nd": -0.08, "Fe": 2.09, "Al1": -0.05, "Al2": -0.05}, "spin_polarisation_at_fermi_level_percent_without_4f_moments": -40, "list_of_orders": [{"order": "spins opposed in none of the Fe–Fe pairs at 2.50 Å and half at 4.40 Å", "energy_meV_per_magnetic_atom": -1.8}, {"order": "parallel spins", "energy_meV_per_magnetic_atom": 0}, {"order": "spins opposed in none of the Fe–Fe pairs at 2.50 Å and all at 4.40 Å", "energy_meV_per_magnetic_atom": 8.7}, {"order": "spins opposed in half of the Fe–Fe pairs at 2.50 Å and half at 4.40 Å", "energy_meV_per_magnetic_atom": 98}, {"order": "spins opposed in all of the Fe–Fe pairs at 2.50 Å and all at 4.40 Å", "energy_meV_per_magnetic_atom": 241}]}, "ground_state": {"method": "r²SCAN", "program": "our DFT code", "energy_above_hull_meV_per_atom": 0}, "notes_on_the_results": {"notes": ["By their coarse meshes of k-points, the list's energies can be several meV off.", "The polarisation is averaged over about 0.1 eV, and is negative since it favours the minority spin.", "The magnetic order is undecided, since the lowest states are too close to rank with confidence. One of them has opposed spins and no net moment, and the values are for another.", "This is the lowest state found from 17 collinear starts. The list's distances and energies, per Fe, are from rougher runs with fewer k-points, on the structure relaxed from parallel spins. With the two compared states relaxed and with the full k-points, the best other state lies 0.3 meV per Fe higher. The list leaves out further states, from +101 up."]}}